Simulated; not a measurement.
{"formula": "Rb2CoBr5", "space_group": "Pmmm", "property": "magnetic ground state among collinear orders", "method": {"name": "r²SCAN+U+rVV10 (U = 2.3 eV on Co)", "program": "dft", "known_error": "On oxides and halides with a U in our tests, it told rightly whether a magnet has a net moment or is an antiferromagnet in 158 of 184, missed measured ordered moments by 0.3 μB on average, and gave an order to 10 of 11 that really have none. Its competing phases and elements may have used any of our builds. Put on one zero, their energies agreed within 0.13 meV per atom in nine of ten, but about one magnetic run in fifty ended in another state."}, "notes": ["The moments are spins alone, and a site's is that within a sphere whose radius is about 0.4 of its atom's shortest bond.", "A label such as Br2 counts that element's sites, in the structure's order.", "With a U, an order of the d orbitals can distort a crystal far more than it really does."], "caution": "Some of these results are doubtful; see the notes after them.", "structure": {"cell": {"a": 5.251, "b": 7.068, "c": 7.103}, "sites": [["Rb", "1a", 0, 0, 0], ["Rb", "1g", 0, 0.5, 0.5], ["Co", "1d", 0.5, 0, 0.5], ["Br", "1c", 0, 0, 0.5], ["Br", "4v", 0.5, 0.2478, 0.2514]], "relaxed_in": "r²SCAN+U+rVV10 (U = 2.3 eV on Co)", "starting_structure": "a calculated one, made by putting other elements into a structure from the Materials Project or the Crystallography Open Database and relaxing it with the learned potential PET-OMat"}, "values": {"magnetic_order": "antiferromagnetic", "kind_of_order_is_decided_in_this_method": true, "net_moment_μB_per_formula_unit": 0.0, "site_moments_μB": {"Co": [2.41, -2.41], "Br2": [0.08, -0.08]}, "list_of_orders": [{"order": "the ground state's order (spins opposed in all of the Co–Co pairs at 5.19 Å, none at 7.12 Å and none at 7.15 Å)", "energy_meV_per_magnetic_atom": -2.1}, {"order": "parallel spins", "energy_meV_per_magnetic_atom": 0}, {"order": "spins opposed in half of the Co–Co pairs at 5.19 Å, none at 7.12 Å and none at 7.15 Å", "energy_meV_per_magnetic_atom": 11.2}, {"order": "spins opposed in all of the Co–Co pairs at 5.19 Å, all at 7.12 Å and none at 7.15 Å", "energy_meV_per_magnetic_atom": 11.8}]}, "ground_state": {"method": "r²SCAN+U+rVV10", "program": "dft", "energy_above_hull_meV_per_atom": 87}, "notes_on_the_results": {"notes": ["By their coarse meshes of k-points, the list's energies can be several meV off.", "The crystal's structure is within 0.1 Å of space group P4/mmm.", "The crystal's relaxation began in space group P4/mmm with 8 atoms in the primitive cell, and didn't keep that symmetry.", "Spins are opposed in all of the Co–Co pairs at 5.25 Å and in none at 7.07 Å. The spins form alternating (100) layers, 5.3 Å apart. In the usual tetragonal axes of the undistorted crystal, they are (001) layers. The pairs that Br bridges at over 140° are Co–Br–Co at 5.25 Å (180°), all opposed.", "This is the lowest state found from 11 collinear starts. The list's distances and energies, per Co, are from rougher runs with fewer k-points, on the structure relaxed from parallel spins. With the two compared states relaxed and with the full k-points, this state lies 9.8 meV per Co below parallel spins. The list leaves out further states, from +13.4 up.", "The electrons with a U may settle in several states, and this is the lowest that a search found in this cell. The orbitals with a U have less symmetry than the starting structure, and the atoms were free to follow.", "The crystal comes out as a metal with its U, which suits insulators: a U favours moments, and an order of charges or orbitals that would open a gap can be missed."]}}